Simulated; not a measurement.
{"formula": "RbPaF6", "space_group": "Cmme", "property": "refractive index and optical absorption", "method": {"name": "r²SCAN+rVV10 by independent particles, moved to HSE06's gap, without excitons, local fields, phonons or spin–orbit coupling", "program": "dft", "known_error": "In our tests on 54 crystals with direct gaps over 1.2 eV, it missed the refractive index measured below the gap by 3% on average, while Abbe numbers were about a quarter too high, and absorption near the edge was often only half the measured."}, "notes": ["Local fields would lower the index and the absorption most for light polarised perpendicular to its layers. In our tests on four layered semiconductors, that index less the one within the layers was 0.2 to 0.6 too high, so a large birefringence may be half the real one, and a small one many times too small or of the wrong sign. If p, d or f levels of Pa form a band edge, spin–orbit coupling mixes them, which can brighten a weak or forbidden transition, though not one that parity forbids, and can shrink the spread between polarisations. r²SCAN+rVV10 misplaces the f levels of Pa, so the transitions from or to them are unreliable.", "The onsets share the error of HSE06's gap. In our three tests on gaps that end in an empty f level, HSE06 without spin–orbit coupling lay 0 to 1.1 eV above the measured optical gap.", "Coordinates of k are in the reciprocal axes of the conventional cell.", "The remaining notes are on the crystal's structure and ground state.", "Few compounds of Pa have been made, so a missing competing phase is likelier than usual.", "Where empty 5f levels set the gap, that in r²SCAN+rVV10 can be far narrower than a hybrid functional's, and we haven't tested it against measurement.", "With spin–orbit coupling a gap in r²SCAN+rVV10 is usually too narrow, so it needn't be nearer the real one than the gap without."], "caution": "Some of these results are doubtful; see the notes after them.", "values": {"refractive_index_at_long_wavelengths": 1.5, "electronic_permittivity": 2.26, "refractive_index_at_589_nm": 1.52, "refractive_index_at_589_nm_by_polarisation": {"along a": 1.5, "along b": 1.49, "along c": 1.55}, "birefringence_at_long_wavelengths": 0.056, "birefringence_at_589_nm": 0.058, "abbe_number": 60, "onset_of_direct_absorption_at_1_per_μm_eV": 6.77, "onset_above_band_gap_eV": 0.39, "onset_of_direct_absorption_at_10_per_μm_eV": 7.04, "direct_absorption_at_589_nm_per_μm": 0, "efficiency_of_an_ideal_solar_cell_0.5_μm_thick_by_direct_absorption_percent": 0.0}, "structure": {"cell": {"a": 7.912, "b": 10.804, "c": 6.902}, "sites": [["Rb", "4g", 0, 0.25, 0.4826], ["Pa", "4e", 0.25, 0.25, 0], ["F", "8m", 0, 0.1406, 0.0379], ["F", "16o", 0.2239, 0.1341, 0.7552]], "relaxed_in": "r²SCAN+rVV10", "starting_structure": "a calculated one from the Materials Project"}, "ground_state": {"method": "r²SCAN+rVV10", "program": "dft", "energy_above_hull_meV_per_atom": 123, "magnetic_order": "none"}, "notes_on_the_results": {"notes": ["Every transition is moved up by 1.77 eV, which makes the least direct gap 6.38 eV, as in HSE06. That is also its band gap.", "The transition across r²SCAN+rVV10's least direct gap, at the zone-boundary point k = (0, 0, 0.5), is forbidden or nearly so: its Kane energy 2|p|²/m is under 0.01 eV. The first transition at that point whose mean Kane energy is 1 eV or more lies 2.36 eV higher.", "Direct absorption that is under 1 per μm, but can still matter in a thick piece, begins at the least direct gap of 6.38 eV.", "Some polarisation reaches 1 per μm at 6.66 eV, and at 6.98 eV all of them do, a spread of 0.32 eV. By axis, it is first reached at 6.98 eV along a, 6.66 eV along b and 6.81 eV along c.", "Up to 13 eV, the mean ε₂, smoothed, has peaks of 2.8 at 7.6 eV, 1.6 at 9.5 eV, 1.8 at 10.9 eV and 1.6 at 12.5 eV.", "Spin–orbit coupling, which is left out, narrows the least direct gap by 0.23 eV, and may move the onsets by as much.", "The remaining notes are on the crystal's structure and ground state.", "The crystal lies 123 meV per atom above another structure of this formula, one from our own calculations in space group Cmme too but with its atoms arranged differently."]}, "run_times": {"this_property": ["HSE06 single point with band energies (16 atoms, 3×3×3 k-mesh, bands at 5 k-points): 53 s on 16 vCPUs (AMD EPYC).", "r²SCAN+rVV10 single point with independent-particle optics, 2 runs (16 atoms, 60 k-points): 49 s (1 k-point for the optics, 59 empty bands) and 7.7 min (83 empty bands) on 4 vCPUs (AMD EPYC).", "Together these used 48 vCPU-minutes."]}}